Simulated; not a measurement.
{"property": "capture of carriers at a defect's level", "host": "β-Ga₂O₃", "formula": "Ga2O3", "space_group": "C2/m", "defect": "C on a site of O next to a vacancy of O", "symbol": "C_O–v_O", "level": "(+2/+1)", "lies_on": "site 2 of O's 3 kinds (4 Ga at a mean 2.01 Å in the crystal) and site 3 of O's 3 kinds (3 Ga at a mean 1.87 Å in the crystal)", "method": "Every value is calculated by DFT, and not measured, in our plane-wave PAW DFT code. Each is under its method's name: the screened hybrid HSE06; DD-r²SCAN, which is r²SCAN with a share of 1/ε∞ = 0.265 of unscreened exact exchange; the middle-range hybrid HISS; or plain r²SCAN, whose gap is too narrow. The cell has 170 sites, on r²SCAN's lattice, with one mean-value k-point and smooth cutoffs centred on 510 eV (HSE06 and HISS) and 540 eV (DD-r²SCAN and r²SCAN). Each charge's start came from a search of many sites, shapes and spins in r²SCAN and HSE06, on an earlier build. HSE06 relaxed those starts. To find two states that a downhill path joins, one charge's structure is then given the other charge and relaxed. Each method relaxed both states at those spins, and followed each along the line through the minima, with closed shells kept unpolarised. Lower electronic states were searched for at both minima's structures, and not at the other points. The points take a looser SCF tolerance than the default, which moved a test's energy by under 0.2 meV. Where the carrier leaves its orbital on the defect, the difference of the two curves is extended as a straight line. Levels have Kumagai and Oba's correction (Phys. Rev. B 89, 195205), and count from that method's own band edges. The ions beyond the cell are added, as a second vibration that a point charge displaces, to the relaxation energies, Huang–Rhys factors, light, barriers and cross-sections. Cross-sections follow Alkauskas, Yan and Van de Walle (Phys. Rev. B 90, 075202), on each method's anharmonic curves. All take HSE06's electron–phonon coupling with the bands within 26 meV of the edge, uncorrected for the cell's charge, and a point charge's Sommerfeld factor at HSE06's harmonic mean mass. That analysis is by our own code. There is no spin–orbit coupling, dispersion term, vibrational entropy or narrowing of the gap by vibrations.", "lab_check": {"result": "This kind missed most of the marks that were set before it was compared with measurements. Only its levels passed. The figures are HSE06's, mostly for Si, Ge and GaN, and no gate oxide or silicon nitride was checked.", "levels": "Passed in HSE06 and DD-r²SCAN, and missed in the other two. 55 of 57 were found, and missed by 0.13 eV on average (10% of the gap), and by up to 0.67. DD-r²SCAN's missed by 0.13, HISS's by 0.18 and r²SCAN's by 0.28. Differences within a host missed by 0.14 eV, which is 90% of their mean size, though those over 0.2 eV had the right sign in 93% of pairs. The only three in oxides (Ga₂O₃ and ZnO) were all about 0.4 eV too shallow (34 to 71% of their depth). HSE06's gaps of GaN and AlN are 8% too narrow, and the other hybrids' 5 to 16% too wide. Oxides' gaps may be further off.", "relaxation_energies": "Missed. 20 were too large by 0.17 eV on average (53% of the measured mean), as an offset and not a factor, and the other hybrids' were larger still. In GaN about 0.07 eV of that comes from how the measured ones are defined. Changes within a host were good to 28%, and those over 0.1 eV had the right sign in 96% of pairs. Ten phonon energies were 37% too low, largely as they leave out the ions beyond the cell.", "light": "Missed. All 16 energies were too low, by 0.45 eV on average (17%; DD-r²SCAN's missed by 12% and HISS's by 11%) and by up to 1.3 in ZnO, though changes over 0.2 eV within a host all had the right sign. Ten widths in GaN were within 11% on average, but their order was unreliable.", "cross_sections": "Missed badly. 30 of 44 got a value. The 16 that release under three times their relaxation energy were off by a median factor of 10, and by up to 10⁵. The other 14 were off by a median factor of about 6,000, and by up to 10¹⁰ or more, nearly all too low, as were all 7 at attractive centres.", "barriers": "Missed. The cross-sections' own had a value for only 11, which missed by 0.02 eV on average, or as much as their size. Of the 16 classical barriers on the curves, 8 were under 0.1 eV, and the rest were 0.12 to 2.3 eV. So a high barrier or a small cross-section here doesn't show that the real capture is slow."}, "known_error": "A random sample, of 69 levels of 25 defects, was repeated in HSE06 in a cell about twice as large, at one k-point. In gaps over 2 eV the levels moved by 0.3% of the gap on average, the relaxation energies by 1.5% of their mean and the barriers by 5% of theirs. In narrower gaps those were 1.3%, 7% and 27%, the last mostly in a few cases. Cross-sections typically moved under twofold, but at worst by over 10⁵ (in Ge). By the later, fuller set of those repeats, about one in nine distances between the minima, and one in seven Huang–Rhys factors, moved by 10% or more. Searching 26 crossings in all coordinates changed their barriers by about 20% of their mean, and lowered 5 by over 0.1 eV. In a small cell, VASP's HSE06 repeated 172 sums of the two relaxation energies to 0.3% of their mean in the wider gaps, and to 0.5% in the narrower. In one more it ended in another electronic state, and was 55% higher. A barrier that rests on an extended curve is rough. Searching 61 defects again, with three times the random moves, found a lower state at 7 of their 183 stable charges (4%).", "definitions": "Q is the mass-weighted distance along the straight line from the higher charge's minimum (x = 0) to the lower's (x = 1). A charge's relaxation energy is its energy at the other's structure above its own minimum. Its phonon energy is from the cell's curvature along Q about that minimum, and its Huang–Rhys factor counts the phonons in its relaxation. A barrier on the curves is the least classical energy at which the two states meet, with the carrier at its band's edge. Tunnelling or a crossing off the line can make a real activation energy far lower, and a repulsive centre's field adds to it. Marcus's is (released − λ)²/4λ, for the mean relaxation energy λ, where the two are within twofold. A capture is inverted if it releases more than the final charge's relaxation energy. Light's energies are vertical ones, between the level and that band's edge. They're given where they lie in the gap and both charges keep the carrier on the defect, and don't show that it glows. A width is at half height, for a Gaussian. It takes one vibration along the line for all those in the cell, and so is narrower than they would give wherever soft and stiff ones both take part. A cross-section is for direct capture by many phonons alone, into one final structure, and is the coefficient over √(3kT/m), with the density-of-states mass. It leaves out capture through excited or hydrogen-like states, other vibrations, Auger capture and light, so a real one can be far larger. The carrier is taken to be in its band, though many oxides trap holes by themselves. A host's atom between the sites, with an empty site beside it, has sometimes just swung aside by about 1 Å, with its bonds whole. A small v is a vacancy.", "notes_with_values_in_HSE06_unless_they_name_another_method": ["In this host HSE06 traps a hole with no defect, about 0.24 eV from its band's edge. So a defect binds one only by as much as its level is deeper than that.", "Some of these results are doubtful; see the notes after them."], "band_gap_eV": {"HSE06": 4.21, "DD-r²SCAN": 5.54, "HISS": 5.39, "r²SCAN": 3.02}, "level_above_valence_band_eV": {"HSE06": 3.46, "DD-r²SCAN": 4.2, "HISS": 4.23, "r²SCAN": 2.46}, "distance_between_the_minima_u½Å": {"HSE06": 9.45, "DD-r²SCAN": 9.2, "HISS": 9.15, "r²SCAN": 9.57}, "longest_move_of_an_atom_Å": {"HSE06": 1.07, "DD-r²SCAN": 1.04, "HISS": 1.03, "r²SCAN": 1.08}, "part_of_each_relaxation_energy_from_ions_beyond_the_cell_eV": 0.3, "states": [{"charge": 2, "net_spin_μB": 0, "structure_in_HSE06": "One C lies 0.71 Å from a 3-fold site of O, with 1 O at 1.54 Å and 3 Ga at 1.95 to 2.01 Å. A 4-fold site of O is empty, 2.44 Å from the C. Of the host's other atoms, these have drawn together: Ga–O from 3.30 to 1.96 Å and Ga–Ga from 3.62 to 2.87 Å.", "relaxation_energy_eV": {"HSE06": 2.27, "DD-r²SCAN": 2.4, "HISS": 2.47, "r²SCAN": 2.06}, "phonon_energy_meV": {"HSE06": 34, "DD-r²SCAN": 35, "HISS": 35, "r²SCAN": 33}, "Huang_Rhys_factor": {"HSE06": 61.0, "DD-r²SCAN": 64.0, "HISS": 66.0, "r²SCAN": 57.0}}, {"charge": 1, "net_spin_μB": 1, "structure_in_HSE06": "One C lies 0.67 Å from a 3-fold site of O, with 1 O at 1.54 Å and 3 Ga at 1.95 to 1.98 Å. A 4-fold site of O is empty, 2.49 Å from the C.", "relaxation_is_a_rough_one_from_an_extended_curve_in": "HSE06, DD-r²SCAN, HISS and r²SCAN", "relaxation_energy_eV": {"HSE06": 1.73, "DD-r²SCAN": 1.69, "HISS": 1.77, "r²SCAN": 1.76}, "phonon_energy_meV": {"HSE06": 22, "DD-r²SCAN": 22, "HISS": 23, "r²SCAN": 21}, "Huang_Rhys_factor": {"HSE06": 70.0, "DD-r²SCAN": 66.0, "HISS": 69.0, "r²SCAN": 73.0}}], "electron_capture": {"reaction": "C_O–v_O(+2) + e⁻ → C_O–v_O(+1)", "centre": "attractive", "energy_released_eV": {"HSE06": 0.75, "DD-r²SCAN": 1.34, "HISS": 1.16, "r²SCAN": 0.56}, "barrier_rests_on_an_extended_curve_in": "HSE06, DD-r²SCAN, HISS and r²SCAN", "barrier_on_the_curves_eV": {"DD-r²SCAN": 0.06, "HISS": "0.2 to 0.3, by where the extension begins"}, "Marcus's_barrier_eV": {"HSE06": 0.2, "DD-r²SCAN": 0.06, "HISS": 0.11, "r²SCAN": 0.24}, "absorbed_light_that_frees_the_carrier_eV": {"HSE06": 3.01, "DD-r²SCAN": 3.74, "HISS": 3.64, "r²SCAN": 2.63}, "doubts_on_the_cross_section": "An attractive centre often captures much faster through its hydrogen-like states. A value over 1.6e-13 cm² passes what s-wave scattering allows at 300 K, so it only shows that the capture is very fast.", "direct_multiphonon_cross_section_at_300_K_cm²": {"HSE06": 1.5e-17, "DD-r²SCAN": 3.1e-12, "r²SCAN": 1.6e-19}, "its_range_among_the_hybrids_in_decades": 5.3, "in_HSE06": {"coupling_eV_per_u½Å": 0.091, "coupling_taken_at": "C_O–v_O(+1)", "Sommerfeld_factor_at_300_K": 15.0, "coefficient_at_300_K_cm³_per_s": 3.4e-10, "cross_section_cm²": {"150 K": 1.8e-22, "450 K": 7.5e-16}, "its_activation_energy_near_300_K_eV": 0.3}}, "hole_capture": {"reaction": "C_O–v_O(+1) + h⁺ → C_O–v_O(+2)", "centre": "repulsive", "energy_released_eV": {"HSE06": 3.46, "DD-r²SCAN": 4.2, "HISS": 4.23, "r²SCAN": 2.46}, "barrier_on_the_curves_eV": {"r²SCAN": 0.06}, "Marcus's_barrier_eV": {"HSE06": 0.27, "DD-r²SCAN": 0.57, "HISS": 0.52, "r²SCAN": 0.04}, "emitted_light_eV": {"HSE06": 1.19, "DD-r²SCAN": 1.8, "HISS": 1.75, "r²SCAN": 0.4}, "its_width_at_0_K_eV": {"HSE06": 0.46, "DD-r²SCAN": 0.47, "HISS": 0.49}, "doubts_on_the_cross_section": "In r²SCAN the curves cross close to the minimum at which the coupling was taken, where a coupling that is linear in the move vanishes, so the cross-section may be off tenfold or more, mostly by being too small. A point charge overstates the repulsion of so heavy or weakly screened a carrier.", "direct_multiphonon_cross_section_at_300_K_cm²": {"HSE06": "under 1e-24", "DD-r²SCAN": "under 1e-24", "HISS": "under 1e-24", "r²SCAN": 4.4e-22}, "in_HSE06": {"coupling_eV_per_u½Å": 0.0086, "coupling_taken_at": "C_O–v_O(+1)", "Sommerfeld_factor_at_300_K": 1.4e-05}}, "agreement_between_methods": {"the_level_lies": {"in the gap's upper half": "HSE06, DD-r²SCAN, HISS and r²SCAN"}, "the_lower_barrier_on_the_curves_is": {"the electron's": "HSE06 and DD-r²SCAN", "the hole's": "r²SCAN"}, "the_electron's_capture_is": {"not inverted": "HSE06, DD-r²SCAN, HISS and r²SCAN"}, "the_hole's_capture_is": {"inverted": "HSE06, DD-r²SCAN, HISS and r²SCAN"}, "range_of_λ_among_the_hybrids_as_percent_of_its_mean": 6}, "atoms_in_HSE06": {"orbital_that_takes_the_carrier": "By Löwdin's projections at x = 0.44 and one k-point, which can make like atoms differ, it has 22% on Ga6 (mostly p), 8% on Ga4 (mostly p) and 6% on Ga5 (mostly p), and 13% on the half of the atoms that is furthest from the defect.", "bonds_and_near_distances_that_change_most_Å_from_+2_to_+1": ["Ga6–O5 1.964 → 3.379", "Ga6–Ga4 4.337 → 3.228", "Ga6–Ga5 4.364 → 3.498", "Ga6–Ga2 4.256 → 3.492", "O5–Ga8 2.133 → 1.945", "Ga8–O6 1.984 → 2.079", "O5–Ga9 1.913 → 1.835", "Ga7–O3 1.968 → 2.042", "Ga7–O5 1.986 → 1.914"], "shortest_distances_between_a_vacancy's_neighbours_Å": ["Ga–Ga 3.29 → 3.25 (3.04 in the perfect crystal)", "Ga–Ga 3.32 → 3.28 (3.11 in the perfect crystal)", "Ga–Ga 3.46 → 3.37 (3.11 in the perfect crystal)", "Ga–Ga 4.34 → 3.23 (3.28 in the perfect crystal)", "Ga–Ga 4.26 → 3.49 (3.45 in the perfect crystal)", "Ga–Ga 4.36 → 3.50 (3.45 in the perfect crystal)"], "columns": "atom | place at x = 0, in Å from the defect's middle | move to x = 1, in Å | moments at x = 0 and 1, in μB | Bader charges likewise", "nearest_atoms": ["C1 | 0.85 0.71 0.51 | 0.03 0.04 0.03 | 0.00 0.03 | -0.78 -0.80", "O1 | 1.22 0.80 -0.98 | 0.00 -0.01 0.02 | 0.00 0.05 | -1.22 -1.20", "Ga1 | 1.81 -0.74 1.39 | 0.02 0.02 0.00 | 0.00 0.01 | 1.79 1.78", "Ga2 | -1.06 0.89 0.97 | 0.02 -0.01 0.00 | 0.00 0.04 | 1.80 1.78", "Ga3 | 1.77 2.26 1.40 | 0.04 0.02 0.00 | 0.00 0.01 | 1.77 1.78", "Ga4 | -2.95 -0.71 -1.26 | 0.07 0.00 0.02 | 0.00 0.08 | 2.01 1.96", "Ga5 | -1.03 -2.40 1.07 | 0.02 0.02 -0.04 | 0.00 0.05 | 2.01 1.98", "Ga6 | 1.29 -0.70 -2.21 | -0.98 -0.09 0.42 | 0.00 0.41 | 1.95 1.42", "O2 | 1.46 -2.27 -1.37 | -0.02 0.06 -0.13 | 0.00 0.06 | -1.33 -1.32", "O3 | 3.27 2.33 0.22 | 0.01 0.00 -0.03 | 0.00 0.01 | -1.34 -1.34", "Ga7 | 3.53 0.87 -1.07 | -0.02 -0.07 -0.06 | 0.00 0.00 | 2.02 2.02", "O4 | 0.14 -0.69 -3.58 | -0.06 -0.02 -0.01 | 0.00 0.05 | -1.31 -1.32", "O5 | 3.24 -0.61 -2.36 | 0.40 -0.06 0.01 | 0.00 0.00 | -1.34 -1.34", "Ga8 | 3.41 -2.32 -1.09 | -0.01 0.09 -0.11 | 0.00 0.01 | 2.04 2.05", "O6 | 3.24 -3.78 0.24 | -0.01 0.02 -0.04 | 0.00 0.00 | -1.34 -1.34", "Ga9 | 3.29 -0.70 -4.27 | -0.02 -0.02 0.13 | 0.00 0.00 | 1.97 1.98"]}, "curves_in_HSE06": {"columns": "x | Q in u½Å | the cell's energy in eV above its own minimum, of C_O–v_O(+2) | of C_O–v_O(+1). Brackets mark a point that the curve leaves out, as one charge's electrons are changing their state there or before it, and a dash one that wasn't obtained.", "points": ["-0.33 | -3.11 | 2.681 | (3.455)", "-0.27 | -2.52 | 1.462 | (2.234)", "-0.19 | -1.84 | 0.630 | (1.396)", "-0.15 | -1.39 | 0.317 | (1.077)", "0.00 | 0.00 | 0.000 | (0.729)", "0.11 | 1.05 | 0.093 | (0.773)", "0.22 | 2.10 | 0.284 | (0.869)", "0.33 | 3.15 | 0.497 | (0.905)", "0.44 | 4.20 | 0.701 | 0.834", "0.56 | 5.25 | 0.896 | 0.663", "0.67 | 6.30 | 1.097 | 0.440", "0.78 | 7.35 | 1.328 | 0.222", "0.89 | 8.40 | 1.613 | 0.061", "1.00 | 9.45 | 1.969 | 0.000", "1.17 | 11.08 | 2.679 | 0.165", "1.33 | 12.54 | 3.471 | 0.603", "1.50 | 14.14 | 4.493 | 1.383", "1.69 | 15.96 | (5.816) | 2.541"]}, "host_crystal": {"primitive_cell_Å": ["0.0000 3.0398 0.0000", "-1.3888 0.0000 5.6410", "6.1283 -1.5199 0.0022"], "supercell_matrix": [[-2, -2, -1], [-4, 1, 0], [1, -1, -2]], "nearest_image_Å": 12.6, "means_over_directions_in_r²SCAN": {"optical_permittivity": 3.78, "static_permittivity": 11.0, "mean_longitudinal_optical_phonon_meV": 80}, "masses_of_one_band_and_valley_in_HSE06": {"electron": {"density_of_states": 0.27, "harmonic_mean": 0.27}, "hole": {"density_of_states": 3.7, "harmonic_mean": 3.6}}}, "notes_on_the_results": {"notes_with_values_in_HSE06_unless_they_name_another_method": ["This C_O–v_O(+1) lies 0.49 eV above the lowest that was found at that charge, which lies on site 1 of O's 3 kinds (3 Ga at a mean 1.91 Å in the crystal) and site 2 of O's 3 kinds (4 Ga at a mean 2.01 Å in the crystal). The level between the two charges' lowest states, which needs a change of site, is at 2.97 eV from the valence band's edge.", "C_O–v_O(+1) is never the lowest charge (a negative U), by at least 0.18 eV: +2 and 0 are equal at 2.80 eV from the valence band's edge, though their lowest states and its own aren't all on one kind of site.", "In HSE06, DD-r²SCAN, HISS and r²SCAN an atom moves by over 0.6 Å, so one straight vibration describes the change only roughly."]}, "run_times": ["HSE06 relaxation and search for lower electronic states in our DFT code, 4 runs (169 atoms): 20 to 40 s each on one H100.", "HSE06 in our DFT code: both charges' relaxations, the points of both curves, and the searches for lower electronic states (169 atoms): 249 s on one H100.", "HSE06 relaxation of the perfect supercell, and band edges in the primitive cell, in our DFT code (170 atoms): 19 s on one H200.", "HSE06 electron–phonon couplings with the band edges in our DFT code (169 atoms): 108 s on one H100.", "DD-r²SCAN in our DFT code: both charges' relaxations, the points of both curves, and the searches for lower electronic states (169 atoms): 310 s on one H100.", "DD-r²SCAN relaxation of the perfect supercell, and band edges in the primitive cell, in our DFT code (170 atoms): 17 s on one H200.", "HISS in our DFT code: both charges' relaxations, the points of both curves, and the searches for lower electronic states (169 atoms): 348 s on one H100.", "HISS relaxation of the perfect supercell, and band edges in the primitive cell, in our DFT code (170 atoms): 51 s on one H200.", "r²SCAN in our DFT code: both charges' relaxations, the points of both curves, and the searches for lower electronic states (169 atoms): 1,502 s on 32 vCPUs (AMD EPYC 9755).", "r²SCAN relaxation of the perfect supercell, and band edges in the primitive cell, in our DFT code (170 atoms): 20 s on 32 vCPUs (AMD EPYC)."]}